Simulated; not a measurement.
{"formula": "As", "space_group": "R-3m", "property": "the elastic constants, and the bulk, shear and Young's moduli", "method": {"name": "small strains, starting from the crystal as relaxed in optB88-vdW", "program": "VASP 6.6.1", "run_in": "optB88-vdW", "as_run": ["VASP strained the relaxed crystal, in optB88-vdW."], "by_quantity": ["bulk modulus: optB88-vdW, Hill's mean"], "in_general": "The cell is strained slightly along each independent direction, its atoms are relaxed, and the elastic constants are read from the stresses, in the ground state's own method and magnetic order. The moduli are Hill's means for a dense polycrystal at 0 K. They say how a perfect crystal gives at first, and nothing of when it yields or breaks. Our DFT code, VASP or ABINIT gives the forces and stresses, and our own scripts fit the constants to them. Outside our DFT code they also relax the atoms, and they correct VASP's stress for its cutoff."}, "notes": ["VASP strained the relaxed crystal, in optB88-vdW."], "caution": "Some of these results are doubtful; see the notes after them.", "values": {"bulk_modulus_in_GPa": 40, "shear_modulus_in_GPa": 25, "Young's_modulus_in_GPa": 61}, "structure": {"cell": {"a": 3.806, "c": 11.002}, "sites": [["As", "6c", 0, 0, 0.2255]], "relaxed_in": "optB88-vdW", "starting_structure": "a measured one from the Crystallography Open Database"}, "notes_on_the_results": {"notes": ["Elastic constants in GPa (atoms relaxed under strains of about 2%, x along a and y in the plane of a and b): C₁₁ = 120, C₁₂ = 42.1, C₁₃ = 28.9, C₃₃ = 27.8, C₄₄ = 30.3, C₁₄ = −18.3.", "A polycrystal, by Hill's mean: bulk modulus 39.9 GPa, shear modulus 24.7 GPa, Young's modulus 61.4 GPa, Poisson's ratio 0.24. The crystal is so anisotropic that the mean is only a rough guide, since Reuss's and Voigt's bounds put the bulk modulus between 27.8 and 52.0 GPa and the shear modulus between 18.3 and 31.1 GPa."]}, "run_times": {"this_calculation": ["The learned potential PET-OMat, finite-difference Hessian to precondition DFT's relaxation, 4 runs (2 atoms): 8 to 9 s each on 4 vCPUs (Intel Xeon), summing to 34 s.", "VASP, optB88-vdW relaxation in a fixed cell for the elastic constants, 4 runs (2 atoms, 22×22×22 k-mesh): from 5.3 min (2 steps) to 8.6 min (3 steps) on 16 vCPUs, summing to 30 min.", "Together these used 8.1 vCPU-hours."]}}